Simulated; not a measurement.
{"formula": "RuGe2", "space_group": "C2/m", "property": "plasma frequency and Fermi velocity", "method": {"name": "r²SCAN", "program": "The DFT code and BoltzTraP2 26.3.1", "known_error": "In our tests on 28 metals, its plasma frequencies missed the measured ones by 13% in the median and were mostly too high, most of all in the magnets Fe and FeSn, at 1.7 and 2.6 times the measured."}, "notes": ["BoltzTraP2 interpolated the bands from 1543 irreducible k-points. The sums over the Fermi surface are at 300 K, without spin–orbit coupling. The plasma frequency is Drude's, unscreened. All electrons are taken to have one mean free path λ, which isn't calculated. Correlations that make electrons heavier are left out."], "caution": "Some of these results are doubtful; see the notes after them.", "values": {"plasma_frequency_eV": 1.18, "rms_fermi_velocity_1e5_m_per_s": 2.3, "resistivity_times_mean_free_path_1e-16_ohm_m2": 90.4, "lowest_plasma_frequency_eV": 0.84, "highest_plasma_frequency_eV": 1.61, "resistivity_times_mean_free_path_along_best_axis_1e-16_ohm_m2": 57.4, "resistivity_times_mean_free_path_along_worst_axis_1e-16_ohm_m2": 141}, "structure": {"cell": {"a": 8.999, "b": 3.091, "c": 7.681, "beta": 119.05}, "sites": [["Ru", "4i", 0.1529, 0, 0.2001], ["Ge", "4i", 0.1462, 0, 0.5361], ["Ge", "4i", 0.3974, 0, 0.1064]], "relaxed_in": "r²SCAN", "starting_structure": "a calculated one, made by putting other elements into a structure from the Materials Project or the Crystallography Open Database and relaxing it with the learned potential PET-OMat"}, "ground_state": {"method": "r²SCAN", "program": "dft", "energy_above_hull_meV_per_atom": 46, "magnetic_order": "none"}, "notes_on_the_results": {"notes": ["The plasma frequency is 1.61 eV at 19° from c, 0.94 along b and 0.84 at 19° from the normal to the bc plane, with a root mean square of 1.18.", "The resistivity times λ is 57.4 × 10⁻¹⁶ Ω m² at 17° from c, 116 along b and 141 at 17° from the normal to the bc plane, with a harmonic mean of 90.4.", "In this method it has few carriers, whose number rests on a slight overlap of the bands, so these figures are only rough.", "The remaining notes are on the crystal's structure and ground state.", "The ground state's bands, in r²SCAN, touch or overlap only slightly, and that functional can close a real gap."]}, "run_times": {"this_property": ["r²SCAN single point with band energies (6 atoms, 525 k-points, bands at 224 k-points): 18 s on 4 vCPUs (AMD EPYC).", "r²SCAN single point with band energies, 4 runs (6 atoms, 525 k-points): from 5 s (bands at 320 k-points) to 16 s (bands at 1,543 k-points) on 16 vCPUs (AMD EPYC), summing to 39 s.", "BoltzTraP2, band interpolation and Boltzmann transport, 3 runs (6 atoms, 3 bands): from 3 s (224 irreducible k-points) to 12 s (1,543 irreducible k-points) on 4 vCPUs (AMD EPYC), summing to 19 s.", "Together these used 13 vCPU-minutes."]}}